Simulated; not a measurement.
{"property": "adsorption energy", "adsorbate": "CO2", "adsorbate_name": "carbon dioxide", "adsorbate_formula": "CO2", "surface": "bare TiN(100)", "series": ["Adsorption of oxidants on bare TiN(100), changing the oxidant", "Adsorption of CO2 on the metals, nitrides and oxides that meet in selective deposition, changing the surface"], "definition": "The energy of the slab with one adsorbate, less those of the relaxed clean slab and the free adsorbate, so that a negative one means binding. It has no zero-point, thermal or spin–orbit term.", "method": "Plane-wave PAW DFT, with a dipole correction and Gaussian smearing of 0.2 eV, extrapolated to none. r²SCAN+rVV10 relaxed the slabs at a cutoff of 570 eV with a shifted 2×2 mesh, and their energies are single points with a Γ-centred 3×3 mesh. rev-vdW-DF2 and vdW-DF2 each relaxed the lowest structure and its references again, with no search of its own (so a looser form may be lower in it) and with the slab scaled to its own lattice, at 510 eV (570 for vdW-DF2). The free adsorbate is in a box, at Γ with 0.01 eV of smearing. The DFT code's cutoffs are the middle of a smooth edge, and its single points have its search for lower electronic states. The slab's runs have no spin.", "slab": "The slab was cut from the bulk crystal, with 4 atomic layers. The lowest 2 are held at the bulk's places. Its cell has 52 Ti and 52 N, and one adsorbate on one side, which is 0.86 per nm².", "search": "The learned potential PET-MAD with D3 and another learned potential proposed poses from 208 starts and 24 further moves. DFT took a few steps in 10 trials, and went on to relax 2. The search was for the whole molecule, and didn't look for its reactions, whose products may lie much lower. Starts were put in contact, so a barrier may lie between the gas and a structure here.", "known_errors": "Against 5 measured energies of small molecules on RuO₂, IrO₂ and TiN, r²SCAN+rVV10 failed our check. It missed them by 0.47 eV on average (41% of their mean), mostly binding too strongly. The other methods' errors in the energies were 31% in rev-vdW-DF2, 17% in vdW-DF2 and 36% in RPBE. Against the RPA on its own structures, on Cu, Ru, Mo and TiN, r²SCAN+rVV10 bound molecules more strongly by 0.42 eV on average (44%, in 38 cases), and atoms and radicals by 0.45 eV (12%, in 17). rev-vdW-DF2 did so by 21% and 13%. In 70 random cases, two searches that were at least as thorough as this one differed by over 0.05 eV in five (by up to 1.2 eV, or about 50%), and in a sixth only one of them found a minimum with the molecule whole. So a lower structure is missed in a few per cent or more. In 25 cases, 1.3 to 2 times the area moved the energy by 0.02 eV on average (1%), and 0.19 at most. On ten metallic faces two more held layers moved CO's and O's energies by 0.06 eV on average (2%), and by 0.13 at most. ", "adsorption_energy_eV": {"r²SCAN+rVV10": -1.13, "rev-vdW-DF2": -0.88, "vdW-DF2": -0.57}, "agreement": "The 3 functionals agree on the sign. They span 0.56 eV, or 50% of r²SCAN+rVV10's value.", "log10_of_the_desorption_rate_per_s": {"about": "Only an estimate, which takes the binding energy for the barrier. Its prefactor of 1e16 per second is assumed, and could be off by two or three powers of ten. Each 0.1 eV of error in the energy is about another, and r²SCAN+rVV10 mostly binds too strongly, so the true rate is probably higher, and may lie outside the range. A reaction may come first.", "150 °C": {"r²SCAN+rVV10": 3, "range_over_the_functionals": [3, 9]}, "300 °C": {"r²SCAN+rVV10": 6, "range_over_the_functionals": [6, 11]}}, "in_r²SCAN+rVV10": {"geometry": {"about": "A bond here is a distance within 0.4 Å of the sum of two covalent radii, or 0.3 Å with H.", "binding": "Its C is bonded to 1 N of the surface; 2 of its O are each bonded to 1 Ti of the surface.", "bonds_to_the_surface": {"adsorbate C (which had bonds to 2 O) to surface N (which had bonds to 5 Ti)": {"ang": [1.4], "bond_index_ICOBI": [1.06]}, "adsorbate O (which had bonds to 1 C) to surface Ti (which had 5 N among its neighbours)": {"ang": [2.2, 2.21], "bond_index_ICOBI": [0.34, 0.34]}}, "height_of_its_lowest_C_over_the_outermost_N_and_Ti_ang": 1.42, "its_most_changed_bonds_free_and_adsorbed_ang": {"C–O": [[1.16, 1.274], [1.16, 1.273]]}, "angles_free_and_adsorbed_deg": {"at its bonded C": [[180.0], [128.8]]}, "largest_move_in_the_slab_but_for_H_ang": {"Ti": 0.18}, "shortest_distance_to_its_periodic_images_ang": 8.53}, "parts_of_the_energy_eV": {"straining_the_slab": 0.69, "straining_the_adsorbate": 2.67, "joining_the_two_in_those_shapes": -4.49}, "rVV10's_term_within_the_whole_eV": -0.23, "bader_charges_e": {"net_on_the_adsorbate's_atoms": -0.5, "at_its_closest_bonds_before_and_after": {"adsorbate C (which had bonds to 2 O)": [2.34, 1.98], "surface N (which had bonds to 5 Ti)": [-1.78, -1.63], "adsorbate O (which had bonds to 1 C)": [-1.17, -1.24], "surface Ti (which had 5 N among its neighbours)": [1.84, 1.94]}}, "dipole_of_the_free_adsorbate_debye": 0.0, "work_function_clean_and_covered_eV": [2.78, 3.61], "d_band_centre_of_the_clean_site_from_the_fermi_level_eV": {"Ti": 0.83}, "vibrations": {"about": "Harmonic and unscaled. The slab is fixed but for atoms bonded to the adsorbate (unless 6.5 or more times as heavy as their partner), so some modes are partly the slab's. The zero-point change is with all of it fixed. The adsorbed list has only modes with over 12% of their kinetic energy on the adsorbate. Modes against the surface are rough, and those under 100 cm⁻¹ aren't listed.", "free_per_cm": [2416, 1361, 668, 668], "adsorbed_per_cm": [1535, 1247, 1012, 747, 695, 687, 360, 355, 305, 239, 225, 170, 169, 141], "change_of_zero_point_energy_on_adsorption_eV": 0.04}, "other_relaxed_structures": [{"binding": "2 of its O are each bonded to 1 Ti of the surface; its C is bonded to 1 N and 2 Ti of the surface.", "closest_bonds": ["adsorbate O (which had bonds to 1 C) to surface Ti (which had 5 N among its neighbours), 2.09 Å", "adsorbate O (which had bonds to 1 C) to surface Ti (which had 5 N among its neighbours), 2.09 Å"], "energy_from_the_same_zero_eV": -1.05}], "structure": {"about": "In Å, from the slab's nearest atom, with z along the outward normal.", "cell_ang": [[10.77, 0.0, 0.0], [0.0, 10.77, 0.0], [0.0, 0.0, 23.0]], "adsorbate": ["O 0.22 -1.13 1.95", "C 0.00 0.00 1.40", "O -0.22 1.13 1.95"], "nearest_atoms_of_the_slab": ["N 0.00 0.00 0.00", "Ti -0.42 2.19 0.03", "Ti 0.42 -2.19 0.03", "Ti 2.21 0.43 -0.12", "Ti -2.21 -0.43 -0.12", "N 1.67 2.48 0.03", "N -1.67 -2.48 0.03", "N -2.50 1.65 0.03", "N 2.50 -1.65 0.03", "Ti 0.00 0.00 -2.13", "N -0.83 4.15 0.08", "N 0.83 -4.15 0.08"]}}, "as_the_other_functionals_relaxed_it": {"rev-vdW-DF2": {"lattice_longer_by_percent": 0.1, "bond_from_its_C_to_N_ang": 1.41}, "vdW-DF2": {"lattice_longer_by_percent": 2.5, "bond_from_its_C_to_N_ang": 1.41}}, "orbital_levels_from_the_vacuum_eV": {"about": "An empty level within 1.2 eV of the vacuum is left out.", "r²SCAN+rVV10": {"free_adsorbate": {"highest_filled": -9.39}}}, "runs_below": "They are those on the slab with its adsorbate, and any that ran out of memory. The references' had like inputs, and are left out with their warnings. The first steps were stopped after six on purpose, which the DFT code can call a failure.", "run_times": ["relaxations with a learned potential, and not DFT (107 atoms): 23 s on one shared H100.", "search for poses with the learned potential PET-MAD-S 1.6.0 and D3 (107 atoms): 818 s on 16 vCPUs (AMD EPYC).", "r²SCAN+rVV10 first steps from several poses in the DFT code, 3 runs (107 atoms): 538 to 1,053 s each on 8 vCPUs (AMD EPYC, Intel Xeon).", "r²SCAN+rVV10 forces at displaced structures, for vibrations, in the DFT code (107 atoms): 3,066 s on 8 vCPUs (AMD EPYC).", "run in the DFT code that needed more memory: 606 s on 8 vCPUs (AMD EPYC).", "r²SCAN+rVV10 single point (107 atoms): 420 s on 16 vCPUs (Intel Xeon).", "r²SCAN+rVV10 single point (107 atoms): 388 s on 8 vCPUs (AMD EPYC).", "rev-vdW-DF2 relaxation (107 atoms): 155 s on 8 vCPUs (AMD EPYC).", "rev-vdW-DF2 single point (107 atoms): 134 s on 8 vCPUs (AMD EPYC).", "vdW-DF2 relaxation (107 atoms): 218 s on 8 vCPUs (AMD EPYC).", "vdW-DF2 single point (107 atoms): 186 s on 8 vCPUs (Intel Xeon)."]}